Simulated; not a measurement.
{"formula": "Cu12Sb4S13", "space_group": "I-43m", "property": "relaxed structure and ground state", "method": {"name": "AM05", "program": "VASP 6.6.1", "in_general": "The crystal is relaxed with density functional theory in VASP, a plane-wave PAW code, using AM05, a GGA functional, with spin. DFT starts from a learned potential's guess (PET-MAD or PET-OMat) where that lies near the starting structure, and from the starting structure too where the guess goes far. A few collinear magnetic orders are tried wherever a moment survives, and the relaxation keeps the starting symmetry unless such an order lowers it. All this is at 0 K, for perfectly ordered crystals, without zero-point energy, spin–orbit coupling, a Hubbard U or long-range dispersion forces. VASP gives the energies, forces and stresses, and our own optimiser moves the atoms and the cell, with the stress corrected for the finite cutoff."}, "values": {"volume_Å3_per_atom": 18.31, "density_g_per_cm3": 5.21, "band_gap_eV": 0.0, "magnetic_order": "none"}, "structure": {"cell": {"a": 10.203}, "sites": [["Cu", "12d", 0.25, 0.5, 0], ["Cu", "12e", 0.2218, 0, 0], ["Sb", "8c", 0.2258, 0.2258, 0.2258], ["S", "2a", 0, 0, 0], ["S", "24g", 0.1161, 0.1161, 0.6344]], "relaxed_in": "AM05", "starting_structure": "a measured one from the Crystallography Open Database", "before_relaxation": {"space_group": "I-43m", "cell": {"a": 10.329}, "sites": [["Cu", "12d", 0.25, 0.5, 0], ["Cu", "12e", 0.2178, 0, 0], ["Sb", "8c", 0.2313, 0.2313, 0.2313], ["S", "2a", 0, 0, 0], ["S", "24g", 0.116, 0.116, 0.6369]]}}, "measured": ["Measured at 295 K: a = 10.329 Å (Pfitzner et al., Acta Crystallographica B, 1997; COD 2101864). The relaxed volume is 3.6% smaller. In the measured cell, the relaxed fractional coordinates put every atom within 0.10 Å of its measured place."], "notes_on_the_results": {"notes": ["Relaxed Cu₁₂Sb₄S₁₃: space group I-43m, 29 atoms in the primitive cell, 18.31 Å³ per atom, 5.21 g/cm³", "Neighbours: Cu1 has 4 S at 2.27 Å [CuS₄ tetrahedron]. Cu2 has 3 S (2 at 2.23 and 1 at 2.26 Å) [distorted CuS₃ trigonal plane]. Sb has 3 S at 2.46 Å [SbS₃ trigonal pyramid]. S1 has 6 Cu at 2.26 Å. S2 has 3 Cu (1 at 2.23 and 2 at 2.27 Å) and 1 Sb at 2.46 Å. The shortest Cu–Cu distance is 3.20 Å and Cu–Sb 3.26 Å.", "Elemental S couldn't be calculated in AM05, so there is no formation energy.", "Magnetism: no moments. No lower state came from starting with parallel spins.", "Band gap (AM05): none, so it is a metal. Its Fermi level lies less than 0.1 eV below a gap of about 1.1 eV, with 2 holes between them for every 29 atoms. The density of states at the Fermi level, averaged over about 0.1 eV, is 0.85 per eV per atom."]}, "run_times": {"this_calculation": ["VASP, AM05 single point, 4 runs (29 atoms): from 61 s (4×4×4 k-mesh, light settings) to 2.2 min (4×4×4 k-mesh, spin-polarised, light settings) on 32 vCPUs, summing to 6.5 min.", "The learned potential PET-OMat, finite-difference Hessian to precondition DFT's relaxation (29 atoms): 7 s on 4 vCPUs (Intel Xeon).", "VASP, AM05 relaxation (29 atoms, 32 k-points, 3 steps): 3.2 min on 32 vCPUs (Intel Xeon).", "VASP, AM05 single point with band energies (29 atoms, 5×5×5 k-mesh, bands at 19 k-points): 3.7 min on 32 vCPUs (Intel Xeon).", "Together these used 7.2 vCPU-hours."]}}